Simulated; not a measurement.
{"formula": "PtAu3In2", "space_group": "C2/m", "property": "orbital make-up of the electronic states", "method": {"name": "r²SCAN, with Löwdin's projections of the states", "program": "our DFT code", "known_error": "In our tests on 61 crystals, our DFT code and VASP agreed within 0.05 eV on a centre and 1 point on a share nine times in ten, but another choice of orbitals often changes a share by 10 to 60% of itself, and typically moves a centre by 0.1 eV, or by 0.3 for an early metal's d and 0.7 for a metal's p."}, "notes": ["Our DFT code projects the states on free atoms' orbitals, made orthogonal by Löwdin's method, and our own script averages over energy, so counts and shares are approximate.", "A shell's centre is the mean energy of the middle 80% of its filled states, over all its element's atoms, and its marks are the means around their 10% and 90% points. Its count includes its share of the bonds, so a formally empty shell has one too.", "Energies are from the Fermi level, and states are counted down to −12 eV, or −17 for In 5s and In 5p. A shell may have gaps between its marks, so its centre is a mean and needn't be a level. Weight in a distant band can pull a mark far out, and the centre too.", "Densities of states are of both spins, and are converged to about 5%, except beside narrow peaks and in dips. Those at the Fermi level are averaged over about 0.1 eV, so beside a steep edge they take in its tail.", "The rest of the states lies in shells that aren't named, such as most elements' outer s, or in no orbital, as between the atoms. Most metals' empty p shells aren't projected on, so their neighbours' counts and shares take in part of that weight.", "These states are calculated without spin–orbit coupling, which would split Au 5d, In 5p and Pt 5d."], "structure": {"cell": {"a": 13.43, "b": 3.426, "c": 10.647, "beta": 109.41}, "sites": [["Pt", "4i", 0.1074, 0, 0.0206], ["Au", "4i", 0.0632, 0, 0.405], ["Au", "4i", 0.2763, 0, 0.6195], ["Au", "4i", 0.3857, 0, 0.3548], ["In", "4i", 0.2286, 0, 0.8608], ["In", "4i", 0.4801, 0, 0.8265]], "relaxed_in": "r²SCAN", "starting_structure": "a calculated one from the Alexandria database"}, "values": {"filled_shells": {"Pt 5d": {"electrons_per_atom": 9.1, "centre_eV": -3.29, "lower_mark_eV": -5.1, "upper_mark_eV": -1.8}, "Au 5d": {"electrons_per_atom": 9.7, "centre_eV": -4.49, "lower_mark_eV": -6.3, "upper_mark_eV": -2.8}, "In 5s": {"electrons_per_atom": 1.2, "centre_eV": -5.9, "lower_mark_eV": -8.9, "upper_mark_eV": -1.0}, "In 5p": {"electrons_per_atom": 2.0, "centre_eV": -4.03, "lower_mark_eV": -7.8, "upper_mark_eV": -0.6}}, "states_at_the_fermi_level_per_eV_per_atom": 0.3, "mean_states_per_eV_per_atom_in_ranges_from_the_fermi_level": {"−1.5 to 0 eV": 0.35, "−0.3 to 0 eV": 0.32, "0 to 0.3 eV": 0.31, "0 to 1.5 eV": 0.32}, "shares_at_the_fermi_level_percent": {"In 5p": 35, "Au 5d": 13, "In 5s": 12, "Pt 5d": 12, "the rest": 29}, "states_at_the_fermi_level_per_eV_per_atom_of_its_element": {"Pt 5d": 0.21, "Au 5d": 0.08, "In 5s": 0.11, "In 5p": 0.32}}, "ground_state": {"method": "r²SCAN", "program": "our DFT code", "energy_above_hull_meV_per_atom": 73, "magnetic_order": "none"}, "notes_on_the_results": {"notes": ["Within 1.5 eV of the Fermi level the density of states, per eV and atom and averaged over about 0.1 eV, is highest (0.43) at −1.30 eV. Within 1.5 eV of the Fermi level it is lowest (0.28) at +0.75 eV."]}, "run_times": {"this_property": ["Our DFT code, r²SCAN single point with density of states (12 atoms, 484 k-points, 2,800-point k-mesh for the density of states): 2.3 min on 16 vCPUs (AMD EPYC)."]}}